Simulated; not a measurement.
{"formula": "Ta2CN", "space_group": "P4/mmm", "property": "surface energy and work function", "of": {"face": "(1 1 0)", "termination": "Ta2CN, with Ta2CN at 2.21 Å beneath it as cut"}, "method": {"name": "r²SCAN on a slab", "program": "dft", "known_error": "In our r²SCAN tests, work functions were 0.2 eV too low on average and up to 0.7 (37 faces of 16 crystals), and five elements' mean surface energies within 21% of measurement; compounds' are untested."}, "notes": ["The surface stress is rough: in our test on one face of a metal, it went from 0.8 to 1.9 N/m with the mesh and the thickness.", "The cut breaks 40.8 Ta–Ta (3.13 Å), 10.2 Ta–C (2.21 Å) and 10.2 Ta–N (2.21 Å) bonds per nm², for the two new faces together.", "The slab is bare and stoichiometric. A learned potential (PET-OMat) chose its cut and starting positions, from which r²SCAN relaxed it, with its middle held. A reconstruction may have been missed, and no other thickness was tried.", "The values leave out spin–orbit coupling."], "structure": {"cell": {"a": 3.129, "c": 4.434}, "sites": [["Ta", "1a", 0, 0, 0], ["Ta", "1d", 0.5, 0.5, 0.5], ["C", "1b", 0, 0, 0.5], ["N", "1c", 0.5, 0.5, 0]], "relaxed_in": "r²SCAN", "starting_structure": "an ordered model of a disordered alloy, made by putting other elements into a structure from the Materials Project or the Crystallography Open Database and relaxing it with the learned potential PET-OMat", "slab": {"atoms": 28, "thickness_A": 15.5, "surface_cell": {"a": 4.43, "b": 4.43, "gamma": 90.0}}}, "values": {"surface_energy_J_per_m2": 1.38, "work_function_eV": 3.53, "tensile_surface_stress_averaged_over_directions_N_per_m": 6.4, "outer_atoms_move_out_from_slab_middle_A": {"Ta": -0.14, "C": 0.2, "N": 0.09}}, "ground_state": {"method": "r²SCAN", "program": "dft", "energy_above_hull_meV_per_atom": 178, "magnetic_order": "none"}, "notes_on_the_results": {"notes": ["The remaining notes are on the crystal's structure and ground state.", "Another structure of this formula, one from the Materials Project in space group I4_1/amd, lies 20 meV per atom below the crystal."]}, "run_times": {"this_property": ["The learned potential PET-OMat, first guess at the structure, which DFT may not use (4 atoms): 7 s on 4 vCPUs (Intel Xeon).", "The learned potential PET-OMat, screening and relaxations of candidate slabs, 3 runs (at most 112 atoms): from 32 s (1 face) to 99 s (12 faces) on 16 vCPUs (AMD EPYC), summing to 3.1 min.", "r²SCAN relaxation in a fixed cell, 3 runs (cell with vacuum): from 9 s (16 atoms, 144 k-points, 6 steps) to 39 s (40 atoms, 54 k-points, 6 steps) on 16 vCPUs (AMD EPYC), summing to 72 s.", "r²SCAN single point, 3 runs: from 8 s (8 atoms, 2,457 k-points) to 35 s (40 atoms, 117 k-points, cell with vacuum) on 16 vCPUs (AMD EPYC), summing to 64 s.", "r²SCAN single point, 3 runs: from 9 s (4 atoms, 4,860 k-points) to 26 s (16 atoms, 324 k-points, cell with vacuum) on 4 vCPUs (AMD EPYC), summing to 56 s.", "Together these used 90 vCPU-minutes.", "These runs were for 3 cuts of its faces together."]}}